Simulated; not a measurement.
{"formula": "Ca4Al6WO16", "space_group": "I-43m", "property": "the elastic constants, and the bulk, shear and Young's moduli", "method": {"name": "small strains, starting from the crystal as relaxed in r²SCAN", "program": "our DFT code", "run_in": "r²SCAN", "as_run": ["Our DFT code strained the relaxed crystal, in r²SCAN."], "in_general": "The cell is strained slightly along each independent direction, its atoms are relaxed, and the elastic constants are read from the stresses, in the ground state's own method and magnetic order. The moduli are Hill's means for a dense polycrystal at 0 K. They say how a perfect crystal gives at first, and nothing of when it yields or breaks. Our DFT code, VASP or ABINIT gives the forces and stresses, and our own scripts fit the constants to them. Outside our DFT code they also relax the atoms, and they correct VASP's stress for its cutoff."}, "notes": ["Our DFT code strained the relaxed crystal, in r²SCAN."], "values": {"bulk_modulus_in_GPa": 89, "shear_modulus_in_GPa": 37, "Young's_modulus_in_GPa": 97}, "structure": {"cell": {"a": 9.362}, "sites": [["Ca", "8c", 0.2499, 0.2499, 0.2499], ["Al", "12d", 0.25, 0.5, 0], ["W", "2a", 0, 0, 0], ["O", "8c", 0.1095, 0.1095, 0.1095], ["O", "24g", 0.1542, 0.1542, 0.542]], "relaxed_in": "r²SCAN", "starting_structure": "a calculated one from the Materials Project"}, "notes_on_the_results": {"notes": ["Elastic constants in GPa (atoms relaxed under strains of about 1%): C₁₁ = 114, C₁₂ = 75.9, C₄₄ = 56.5.", "A polycrystal, by Hill's mean: bulk modulus 88.7 GPa, shear modulus 36.7 GPa, Young's modulus 96.8 GPa, Poisson's ratio 0.32."]}, "run_times": {"this_calculation": ["Our DFT code, r²SCAN relaxation in a fixed cell for the elastic constants, 3 runs (27 atoms, 4×4×4 k-mesh): from 9 s (2 steps) to 23 s (5 steps) on 16 vCPUs (AMD EPYC), summing to 50 s."]}}